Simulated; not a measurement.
{"defect": "a dangling bond on Si, backed by two Si and one Ge (a centre of the Pb family)", "passivant": "P in place of the Si", "place": "0.9 Å into the Si₀.₅Ge₀.₅ from interface 1, strained Si₀.₅Ge₀.₅(001) under SiO₂", "stack": "SiO₂ on strained Si₀.₅Ge₀.₅(001)", "series": ["one dangling bond's passivants (at H106, a dangling bond on Si, backed by two Si and one Ge (a centre of the Pb family)) in a stack of SiO₂ on strained Si₀.₅Ge₀.₅(001), by the passivant", "P in place of the Si on the dangling bonds in a stack of SiO₂ on strained Si₀.₅Ge₀.₅(001)", "P in place of the X (X is the site's own atom), at the dangling bond that H106 leaves in a stack of SiO₂ on Si(001) (model 3), and in stacks of the same bonding, by the channel's share of Ge"], "model": "The clean cell has 208 atoms and is 10.9 × 10.9 Å in the plane. It repeats 18 Å of Si₀.₅Ge₀.₅ and 12 Å of amorphous SiO₂, with no vacuum. In the plane the Si₀.₅Ge₀.₅ has r²SCAN's lattice constant of Si (a = 5.444 Å). The alloy is ordered, but its atoms that bond to the film's anions are all Si, and so are those that bear H. Its band edges are those of a 16-atom cell, which in r²SCAN lay within 0.06 eV (about 10% of the gap) of the mean of six random 64-atom ones. The film is one small, fully bonded network of about 2.2 g/cm³, which stands in for the glass. The channel's atoms with one, two and three bonds to O number 2, 5 and 2 at interface 1, and 2, 5 and 0 at interface 2. The cell has the bonds of a model of SiO₂ on Si(001). That is one of 48 networks that were annealed by switching bonds under a model of springs, with six H atoms on chosen sorts of site. The learned potential PET-MAD relaxed the lowest, and r²SCAN chose among eight for a low energy, a clean gap, a small field in the channel and a usual density. The cell was aged until 47 anneals and pushes with PET-MAD proposed nothing that r²SCAN put 0.01 eV lower. r²SCAN then relaxed its atoms and its period. A real interface has many local structures, and this is only one. The disorder of so small a cell leaves a built-in field of about 0.5 V/nm in the film, in HSE06, which shifts its levels with depth.", "method": "Plane-wave PAW DFT in our DFT code, with waves that fade out about a cutoff of 510 eV and end at 561, the one k-point (¼, ¼, ¼) and 0.01 eV of Gaussian smearing. The meta-GGA r²SCAN and the screened hybrid HSE06 each relaxed all the atoms, at a fixed lattice. The learned potential PET-MAD, which knows no charge, relaxed 10 starts of the bare defect and 15 with the passivant, and proposed their forms. Rough neutral single points, and then the relaxed states' orbitals, suggested which charges could be stable with the Fermi level between about -1.6 and 2.5 eV on HSE06's scale below. No charge past ±4 was tried, nor past ±2 in a cell that differs from the clean one only by an O atom or an added H. r²SCAN relaxed the likeliest forms, and any that were built by rule, with the charge +1, 0 or −1 when bare and 0, −1 or −2 with the passivant. HSE06 relaxed the lowest of them, and further starts. Each charge's lowest state was then solved again with a free spin and a search for lower electronic states. A charge counts only if it stays at the defect, and its periodic images are removed by this study's own solution of Komsa and Pasquarello's model for layered dielectrics. The single points are only of the charges that HSE06 holds. So small a cell can't show a shallow level. A layer's band edges are calculated apart, in the same functional on a k-mesh, and lined up by the potential at its inner atoms. They are the bulk material's, and lack a thin layer's confinement, though a monolayer's are those of the lone sheet. A crystal's have r²SCAN's shift from spin–orbit coupling, which nothing else has, and a glass's lie in the tails of its bands. No energy has vibrations or temperature.", "known_errors": "Against 10 measured activation energies of H₂'s reaction with dangling bonds and of the H's loss, with zero-point terms, HSE06 was 0.35 eV off on average (16% of their size). That missed our marks, but beat predicting no change between like cases. The others' mean misses were: HISS 0.36 eV (17%), r²SCAN 0.39 eV (18%). At the Si and Ge of a channel, its barriers counted from H₂ in the gas were on average 0.33 eV too low (21%), and its energies to free an H atom 0.48 eV too high (18%). Some of the measured barriers count from H₂ dissolved in the oxide, which could move that first error by 0.1 eV (6%) either way. Those are all in Si, SiGe, SiC or SiO₂, and no other material's, passivant's or step's energy was checked. r²SCAN's anharmonic X–H stretches were on average 2.6% from 12 measured ones, some of them on free surfaces. That failed our check, as it did no better between like cases than predicting no change. Against 10 measured levels of dangling bonds at Si and SiC under SiO₂, HSE06 was 0.58 eV off on average (28% of the gap). That failed our check, as it did no better between like cases than predicting no change. On Si its +1/0 levels were on average 0.31 eV too low (28%), and its 0/−1 levels 0.13 eV too high (12%). On SiC those of a C adatom over a second-layer C, which may not be the measured centre, were 2.01 eV too high (62%). Against 46 measured levels of main-group defects in bulk crystals, placed in the middle of such stacks' channels, HSE06 gave a value for 43, and was 0.13 eV off on average (7% of the gap). That missed our marks, but beat predicting no change between like cases. Against 24 measured levels of transition metals placed likewise, HSE06 was 0.18 eV off on average (13% of the gap). That passed our check. Against 9 measured levels in insulators, which are less surely assigned, HSE06 gave a value for 7, and was 0.54 eV off on average (8% of the insulator's calculated gap), mostly too low. That missed our marks, but beat predicting no change between like cases. Against 36 measured valence offsets at insulators, HSE06 was 0.73 eV off on average (36% of their size), mostly too low. That missed our marks, but beat predicting no change between like cases. HSE06's isotropic hyperfine couplings were a median of 22% from 9 measured ones. That missed our marks, but beat predicting no change between like cases. This stack's HSE06 barrier for electrons from Si₀.₅Ge₀.₅ into amorphous SiO₂, as a mean over its interfaces, is 0.70 eV (23%) under one laboratory's measurement. A 4×4 k-mesh moved r²SCAN's formation energies of seven defects by up to 0.03 eV (about 1%) in a stack on Si that is 12 Å wide, and a Si vacancy's by 0.18 eV (about 5%) in one of 11 Å. The search for forms had one round unless the method says two, and it can miss a lower one, above all in a glass. After one round, a harder search put some charge over 0.1 eV lower in r²SCAN in 18 of 70 random defects, by 0.55 eV on average (19% of those formation energies) and up to 1.3. After two, a third round did so in 8 of 50 others, by 0.47 eV on average (23% of those formation energies) and up to 1.0. A state with fewer than two unpaired electrons had our DFT code's light search for lower electronic states, and its standard one lowered none of 180 such states. In 139 defects, VASP's r²SCAN levels on the same structures differed by 0.02 eV on average (0.8% of the first layer's HSE06 gap). In 73 cases drawn at random, a wider search from another seed found a passivated form over 0.1 eV lower in r²SCAN for 21, by up to 3.44 eV (74% of its binding energy). In 69 cases, VASP's r²SCAN binding energy on the same structures differed by 0.03 eV on average (0.5%).", "notes": ["Bare: At a level outside the gap of Si₀.₅Ge₀.₅, one of the two charges would in time give its carrier to those bands. It stays at the defect here, since this thin cell's gap is wider or its own atoms hold it.", "With the passivant: Other charges were tried only in r²SCAN, which gave none that HSE06 took up. This cell can't show a shallow level."], "conventions": "Edges, levels and orbitals count from each functional's own valence edge of Si₀.₅Ge₀.₅, where that layer comes nearest to the bare defect. A built-in field makes that edge vary with depth, which moves any energy that changes the charge. A binding energy is what it takes to remove the passivant, and a reaction energy is negative where passivation gives energy off. A solid element has its r²SCAN structure, a dense k-mesh, and no spin unless it's Cr, Mn, Fe, Co or Ni. An energy at an edge or at mid-gap has the Fermi level there in Si₀.₅Ge₀.₅, and each defect in its lowest held charge. Atoms keep their numbers in the clean stack, added ones follow those, and z runs across the layers. Each near atom is at its periodic image nearest the defect, so a bond may cross the cell's edge. An IAO charge is an atom's charge in our DFT code's intrinsic atomic orbitals.", "band_edges_eV": {"HSE06": {"Si₀.₅Ge₀.₅": {"valence": 0.0, "conduction": 0.74}, "amorphous SiO₂": {"valence": -3.99, "conduction": 3.48}}, "HISS": {"Si₀.₅Ge₀.₅": {"valence": 0.0, "conduction": 0.98}, "amorphous SiO₂": {"valence": -4.53, "conduction": 4.01}}, "TASK": {"Si₀.₅Ge₀.₅": {"valence": 0.0, "conduction": 0.72}, "amorphous SiO₂": {"valence": -3.8, "conduction": 4.69}}, "r²SCAN": {"Si₀.₅Ge₀.₅": {"valence": 0.0, "conduction": 0.42}, "amorphous SiO₂": {"valence": -3.37, "conduction": 2.99}}, "G₀W₀ from HSE06, in the bulk crystal, on HSE06's scale, with no like correction to the defect's levels": {"known_error": "G₀W₀'s edges aren't shown to be better than the hybrids'. It has no vertex terms or vibrations, its gap of Si is 1.41 eV, or 26% over the 1.12 measured at room temperature, and a start from r²SCAN made seven crystals' gaps 6 to 15% narrower.", "Si₀.₅Ge₀.₅": {"valence": -0.55, "conduction": 0.43}}}, "reaction_energy_at_mid-gap_eV": {"exchanging atoms with black P and Si": {"HSE06": -1.52, "HISS": -1.6, "r²SCAN": -1.41}}, "effect on the gap of Si₀.₅Ge₀.₅": {"bare, it has a deep level in the gap; with the passivant, it is neutral across the gap": ["HSE06", "HISS", "r²SCAN"]}, "lowest_held_charges_as_the_Fermi_level_rises_through_that_gap": {"bare": {"HSE06": ["0", "−1"], "HISS": ["0", "−1"], "TASK": ["0", "−1"], "r²SCAN": ["0", "−1"]}, "passivated": {"HSE06": ["0"], "HISS": ["0"], "r²SCAN": ["0"]}}, "charge_transition_levels_eV": {"bare": {"+1/0": {"HSE06": -0.37, "HISS": -0.34, "TASK": -0.56}, "0/−1": {"HSE06": 0.3, "HISS": 0.62, "TASK": 0.09, "r²SCAN": 0.1}}, "passivated": "No deep level was found."}, "agreement_of_the_functionals": {"all_give_the_reaction_with_the_elements_one_sign": true, "all_give_one_effect_on_the_gap": true}, "bare_at_mid-gap_in_HSE06": [{"charge": "−1", "net_spin_moment_mu_B": 0, "atoms": [{"atom": "Si100", "bonds_angstrom": {"Si105": 2.309, "Si92": 2.338, "Ge93": 2.435}, "bond_angles_degrees": [90.0, 100.4, 102.4], "iao_charge": -0.28, "iao_charge_in_the_clean_stack": 0.06}], "largest_move_of_a_host_atom_angstrom": {"within 5 Å": 0.42, "beyond": 0.05}, "localised_orbitals": [{"eV": -0.02, "spin": "both", "filling": 1.0, "share_on_the_near_atoms": 0.61, "largest_shares": {"Si100": 0.31, "Si105": 0.06, "Ge103": 0.05}}], "included_correction_for_periodic_images_eV": 0.05}], "passivated_in_HSE06": [{"charge": "0", "net_spin_moment_mu_B": 0, "atoms": [{"atom": "P209", "bonds_angstrom": {"Si105": 2.234, "Si92": 2.261, "Ge93": 2.374}, "bond_angles_degrees": [96.1, 108.2, 108.8], "iao_charge": -0.25}], "new_bonds_angstrom": {"Si92–P209": 2.26, "Ge93–P209": 2.37, "Si105–P209": 2.23}, "largest_move_of_a_host_atom_angstrom": {"within 5 Å": 0.2, "beyond": 0.17}, "included_correction_for_periodic_images_eV": 0.0, "near_atoms_angstrom": {"P209": [0.0, 0.0, 0.0], "Si105": [1.39, -1.09, 1.37], "Si92": [-0.99, -1.49, -1.38], "Ge93": [1.69, 1.14, -1.22], "O174": [1.99, 0.19, 2.22], "O200": [0.74, -2.08, 2.51], "O107": [-2.82, 2.08, -0.83], "Ge82": [0.27, 2.57, -2.58], "Si83": [-2.39, -0.27, -2.81], "Si99": [-2.03, -3.11, -0.01], "Ge103": [3.03, -2.51, 0.36], "O190": [-2.77, -2.51, 1.3], "Ge84": [0.39, -2.85, -2.78], "Si87": [3.02, -0.18, -2.74], "Si101": [3.42, 2.33, 0.01], "Si135": [1.73, 0.72, 3.73], "O108": [-1.6, 3.85, 0.29]}}], "charges_tried_and_not_held_with_the_passivant": {"r²SCAN": {"−1": "an electron lay in the stack's own empty states, wholly or in part", "−2": "an electron lay in the stack's own empty states, wholly or in part"}}, "run_times": ["r²SCAN relaxation in our DFT code, 7 runs (207 to 208 atoms): 57 to 257 s each on 16 vCPUs (AMD EPYC, AMD EPYC 9755).", "search of the defect's forms with the learned potential PET-MAD, 2 runs (207 atoms): 131 to 171 s each on 16 vCPUs (AMD EPYC, Intel Xeon).", "r²SCAN single point with a search for lower states in our DFT code, 5 runs (207 to 208 atoms): 113 to 352 s each on 16 vCPUs (AMD EPYC).", "r²SCAN rough single points on the proposed forms in our DFT code, 2 runs (207 atoms): 35 to 115 s each on 16 vCPUs (AMD EPYC 9755, Intel Xeon).", "HSE06 relaxation in our DFT code (208 atoms): 292 s on 16 vCPUs (AMD EPYC).", "HSE06 single point with a search for lower states in our DFT code, 3 runs (207 to 208 atoms): 31 to 33 s each on one H200.", "HSE06 relaxation in our DFT code, 2 runs (207 atoms): 13 to 28 s each on one H200.", "HSE06 relaxation in our DFT code, 2 runs (207 atoms): 15 to 24 s each on one H100.", "HSE06 single point with a search for lower states in our DFT code, 2 runs (207 atoms): 40 to 42 s each on one H100.", "HISS single point with a search for lower states in our DFT code, 3 runs (207 atoms): 61 to 65 s each on one H200.", "HISS single point with a search for lower states in our DFT code, 2 runs (207 to 208 atoms): 59 to 64 s each on one H100.", "TASK single point with a search for lower states in our DFT code, 4 runs (207 to 208 atoms): 99 to 508 s each on 16 vCPUs (AMD EPYC).", "r²SCAN relaxation in our DFT code, 5 runs (207 atoms): 11 to 24 s each on one H100.", "r²SCAN single point with a search for lower states in our DFT code (207 atoms): 11 s on one H100."]}